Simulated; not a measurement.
{"formula": "C7H9NO", "space_group": "P2_1/c", "property": "electric field gradients and quadrupole couplings", "method": {"name": "r²SCAN+rVV10", "program": "dft", "known_error": "In our tests on 74 crystals, 83 quadrupole couplings of various elements lay typically 10% from the measured ones, and within 25% four times in five, though small ones can be far off."}, "notes": ["The gradients are for atoms at rest. Vzz is the tensor's principal value of largest size. A coupling is the size of eQVzz/h, for the isotope's tabulated quadrupole moment Q (Stone, IAEA, INDC(NDS)-0833, 2021). A site's number counts its element's sites in the structure's order.", "Our tests had no ²H, and no ¹⁴N in a molecule. Where water or a CH₃, NH₃ or NH₄ group turns, a measured coupling is an average, and can be far smaller.", "The remaining notes are on the crystal's structure and ground state.", "In a crystal of molecules, the gap in r²SCAN+rVV10 was typically 35 to 45% narrower than by G₀W₀ in our tests."], "values": {"sites": {"C1": {"Vzz_1e21_V_per_m2": 0.66, "asymmetry": 0.34}, "C2": {"Vzz_1e21_V_per_m2": 1.84, "asymmetry": 0.26}, "C3": {"Vzz_1e21_V_per_m2": 2.2, "asymmetry": 0.41}, "C4": {"Vzz_1e21_V_per_m2": -2.69, "asymmetry": 0.27}, "C5": {"Vzz_1e21_V_per_m2": -3.21, "asymmetry": 0.49}, "C6": {"Vzz_1e21_V_per_m2": 1.86, "asymmetry": 0.3}, "C7": {"Vzz_1e21_V_per_m2": 2.13, "asymmetry": 0.19}, "H1": {"Vzz_1e21_V_per_m2": 3.33, "asymmetry": 0.14, "isotope": "2H", "quadrupole_coupling_size_MHz": 0.23, "highest_NQR_line_MHz": 0.181}, "H2": {"Vzz_1e21_V_per_m2": 2.81, "asymmetry": 0.09, "isotope": "2H", "quadrupole_coupling_size_MHz": 0.194, "highest_NQR_line_MHz": 0.15}, "H3": {"Vzz_1e21_V_per_m2": 2.78, "asymmetry": 0.02, "isotope": "2H", "quadrupole_coupling_size_MHz": 0.192, "highest_NQR_line_MHz": 0.145}, "H4": {"Vzz_1e21_V_per_m2": 2.78, "asymmetry": 0.04, "isotope": "2H", "quadrupole_coupling_size_MHz": 0.192, "highest_NQR_line_MHz": 0.146}, "H5": {"Vzz_1e21_V_per_m2": 2.82, "asymmetry": 0.04, "isotope": "2H", "quadrupole_coupling_size_MHz": 0.195, "highest_NQR_line_MHz": 0.148}, "H6": {"Vzz_1e21_V_per_m2": 3.27, "asymmetry": 0.15, "isotope": "2H", "quadrupole_coupling_size_MHz": 0.226, "highest_NQR_line_MHz": 0.178}, "H7": {"Vzz_1e21_V_per_m2": 2.86, "asymmetry": 0.09, "isotope": "2H", "quadrupole_coupling_size_MHz": 0.197, "highest_NQR_line_MHz": 0.152}, "H8": {"Vzz_1e21_V_per_m2": 2.11, "asymmetry": 0.19, "isotope": "2H", "quadrupole_coupling_size_MHz": 0.146, "highest_NQR_line_MHz": 0.116}, "H9": {"Vzz_1e21_V_per_m2": 2.9, "asymmetry": 0.08, "isotope": "2H", "quadrupole_coupling_size_MHz": 0.2, "highest_NQR_line_MHz": 0.154}, "O": {"Vzz_1e21_V_per_m2": 14.4, "asymmetry": 0.65, "isotope": "17O", "quadrupole_coupling_size_MHz": 8.91, "highest_NQR_line_MHz": 2.5}, "N": {"Vzz_1e21_V_per_m2": -7.35, "asymmetry": 0.35, "Vzz_axis": "at 72° to the line to its nearest atom, an H", "isotope": "14N", "quadrupole_coupling_size_MHz": 3.63, "highest_NQR_line_MHz": 3.04}}}, "structure": {"cell": {"a": 4.403, "b": 10.318, "c": 14.142, "beta": 92.68}, "sites": [["C", "4e", 0.0289, 0.1745, 0.4419], ["C", "4e", 0.0738, 0.6173, 0.2299], ["C", "4e", 0.1271, 0.697, 0.1531], ["C", "4e", 0.2172, 0.6385, 0.3186], ["C", "4e", 0.329, 0.6991, 0.6666], ["C", "4e", 0.4184, 0.742, 0.3304], ["C", "4e", 0.4726, 0.6768, 0.7548], ["H", "4e", -0.0334, 0.5071, 0.3906], ["H", "4e", 0.0872, 0.0379, 0.2793], ["H", "4e", 0.1348, 0.6565, 0.0037], ["H", "4e", 0.1619, 0.2593, 0.4647], ["H", "4e", 0.183, 0.0918, 0.4398], ["H", "4e", 0.2085, 0.5945, 0.4587], ["H", "4e", 0.3713, 0.096, 0.7356], ["H", "4e", 0.4454, 0.0596, 0.8971], ["H", "4e", 0.4657, 0.2412, 0.6013], ["O", "4e", 0.3736, 0.6198, 0.5909], ["N", "4e", 0.1731, 0.5517, 0.3942]], "relaxed_in": "r²SCAN+rVV10", "starting_structure": "a measured one from the Crystallography Open Database"}, "ground_state": {"method": "r²SCAN+rVV10", "program": "dft", "energy_above_hull_meV_per_atom": 129, "magnetic_order": "none"}, "notes_on_the_results": {"notes": ["By Löwdin's projections, N's p orbital along the axis of Vzz holds 1.66 electrons, and the two across it 1.28 each on average. These counts move charge from anions to cations, so they compare only between sites with like neighbours, and to about 0.03 electron. In our tests such counts followed large changes of a gradient, but not always those of about 10%."]}, "run_times": {"this_property": ["r²SCAN+rVV10 single point with electric field gradients (72 atoms, 72 k-points): 21 s on 16 vCPUs (Intel Xeon).", "r²SCAN+rVV10 single point (72 atoms, 72 k-points): 41 s on 16 vCPUs (AMD EPYC).", "Together these used 17 vCPU-minutes."]}}